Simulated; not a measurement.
{"material": "rutile TiO₂ with 4 P for Ti and 1 Ti vacancy in 12 formula units, in the lowest arrangement found, stress-free", "wanted": "its permittivity, soft modes and gap, as a capacitor's dielectric", "series": ["rutile TiO₂ with 4 M for Ti and 1 Ti vacancy in 12 formula units, in the lowest arrangement found, stress-free: M changes", "rutile TiO₂ with n times 4 P for Ti and 1 Ti vacancy, in the lowest arrangement found, stress-free: the share changes"], "method": "Plane-wave PAW DFT in VASP 6.6.1 (a patched build, r10 and r13), at 0 K and without spin, in a neutral periodic cell, Ti₇P₄O₂₄. It has a cutoff of 600 eV, mostly the GW potentials, a correction for Pulay stress, and 8 k-points, moved a quarter of a step off Γ. The learned potential PET-MAD relaxed all 174 distinct arrangements of the added and missing atoms. It then searched for distortions from 222 shaken starts, and PBEsol relaxed its lowest minimum. The arrangements had two searches, of which the second and longer favoured symmetric ones, and replaced the first only if PBEsol put it 3 meV per formula unit lower. As the cell repeats, its added P atoms form endless sheets of sites under 4.7 Å apart. Each functional relaxed the atoms and the lattice itself, and went on downhill wherever a vibration at Γ was unstable, alone or with a strain, whose stiffness was taken from the learned potential. So only distortions with this cell's period were tried. Force constants are by central differences: along all 102 directions in PBEsol, and along the soft and polar ones (21 in r²SCAN+rVV10 and 25 in the LDA) in the others, with PBEsol's between the rest. Optical permittivities and Born charges are by perturbation theory, which VASP doesn't have for meta-GGAs. So each permittivity that is labelled r²SCAN+rVV10 has that functional's structure and forces, but PBEsol's optical part and Born charges on that structure. For fields of 1 MV/cm, the atoms are relaxed at fixed strain under the field's forces on their zero-field Born charges, with the symmetry that the field leaves. Gaps are on a finer mesh through Γ. A hybrid's is for the r²SCAN+rVV10 structure, as PBEsol's gap there plus the hybrid's change from it on a coarse mesh. The dielectric-dependent hybrid is PBE0 with its share of exact exchange set to 1 over PBEsol's mean optical permittivity there.", "definitions": "Permittivities are relative and at fixed strain, for one domain with classical ions at 0 K, and have no part from moving walls, hopping defects or carriers. a, b and c are the conventional axes of the ideal rutile structure, as this cell deforms them. Where it shears them, values along a, b and c are along the three perpendicular directions that lie nearest to them. A mean is a third of the trace. A numerical range is for every force constant being 0.1 eV/Å² stiffer or softer, and a permittivity is given as over a value where a direction that carries a dipole is too flat to resolve. The permittivity between two fields is the change in electric displacement over the change in field, each applied to the relaxed cell. An axis's soft mode is the lowest transverse vibration that gives at least a tenth of the ions' permittivity along it, or else the one that gives most. Where several give about a tenth, a slight change in the forces can change which that is. A negative frequency is an imaginary one. A polar distortion is one that allows a polarisation which the ions on their ideal sites wouldn't, and may be only a dopant's off-centring. Shifts are from the nearest ideal sites, less the anions' mean shift. Their polarisation has no part from the electrons, and includes that of the atoms that move around a dopant or vacancy, which isn't ferroelectricity. Space groups hold within 0.012 Å, and coordinations are Hoppe's effective ones. A cell's framework is the bonds of the cations on Ti's sites, up to 1.3 times each one's mean length. The cell counts as its phase while it keeps most of the ideal framework's bonds, gains few others, and keeps roughly its shape, so it may be tilted, distorted, or rebuilt around a dopant.", "known_errors": ["Against measurements, where the first method is judged by marks that were set beforehand. In these checks alone, a cell with any polar distortion counts as having a 1/ε of 0, since none of the measured crystals is ferroelectric.", "1/ε of rutile, anatase, SnO₂ and GeO₂ at room temperature, in r²SCAN+rVV10, PBEsol and the LDA: 7 values are off by a mean 27%, 31% and 21%, or with signs −23%, −31% and −19% (mark 20%). That misses.", "1/ε of rutile, titanates and BaZrO₃ under 50 K, in r²SCAN+rVV10, PBEsol and the LDA: 6 values are off by a mean 32%, 49% and 31%, or with signs −27%, −49% and −2.7% (mark 20%). That misses.", "1/ε between undoped oxides or their axes, in r²SCAN+rVV10, PBEsol and the LDA: 20 changes are off by 23%, 24% and 26% of their mean size (mark 50%); the sign is right in 20, 20 and 20 of 20 (mark 80%). That passes. Scored again afterwards, with each polar cell's own permittivity: 20 changes are off by 24%, 26% and 26% of their mean size; the sign is right in 20, 19 and 20 of 20.", "1/ε with doping or alloying, in rutile, perovskites and MgO, where Al in rutile has only a sign, in r²SCAN+rVV10, PBEsol and the LDA: 7 changes are off by 132%, 122% and 136% of their mean size (mark 50%); the sign is right in 8, 5 and 7 of 10 (mark 80%). That misses. Scored again afterwards, with each polar cell's own permittivity: 7 changes are off by 62%, 72% and 63% of their mean size; the sign is right in 8, 6 and 7 of 10.", "SrTiO₃'s permittivity between ±1 MV/cm at room temperature, from a fit that is probably extrapolated, and which of two directions in rutile a field lowers more, in r²SCAN+rVV10, PBEsol and the LDA: 1 value is off by 39%, 54% and 17%, or with signs 39%, 54% and 17% (mark 30%); the sign is right in 1, 1 and 1 of 1 (mark 100%). That misses.", "Undoped oxides' soft modes at room temperature, in r²SCAN+rVV10, PBEsol and the LDA: 11 values are off by a mean 17%, 27% and 15%, or with signs −14%, −27% and −9% (mark 15%). That misses.", "Undoped oxides' lattice constants at room temperature, in r²SCAN+rVV10, PBEsol and the LDA: 12 values are off by a mean 0.2%, 0.3% and 1.2%, or with signs −0.2%, −0.3% and −1.2% (mark 0.5%). That passes.", "Undoped oxides' optical permittivity, which for the first method is PBEsol's on its structure, in r²SCAN+rVV10, PBEsol and the LDA: 7 values are off by a mean 15%, 16% and 15%, or with signs 15%, 16% and 15% (mark 10%). That misses.", "Undoped oxides' gaps, mostly optical ones, in HSE06, the dielectric-dependent hybrid, r²SCAN+rVV10, PBEsol and the LDA: 18 values are off by a mean 8%, 6%, 29%, 42% and 40%, or with signs −2.6%, 3.0%, −29%, −42% and −40% (mark 10%); 11 changes are off by 38%, 20%, 38%, 48% and 43% of their mean size (mark 50%); the sign is right in 10, 11, 10, 9 and 10 of 11 (mark 80%). That passes.", "Undoped rutile TiO₂ is much too soft here. Its permittivity in r²SCAN+rVV10 is about 270 along a and 440 along c, against a measured 90 and 167 at room temperature, and 115 and 251 at 4 K (Samara and Peercy). So it probably turns polar too readily with strain or dopants. In PBEsol even the stress-free crystal distorts, by its vibration at (½, ½, ¼), which the real one doesn't.", "A ferroelectric cell's permittivity is that of one frozen domain. So a dopant or strain that makes it more polar can lower it here, and yet raise it at room temperature, by bringing the Curie point nearer. No such permittivity has a check against measurements.", "A finer k-mesh moved a soft mode's force constant by up to 0.1 eV/Å² in rutile, anatase and SrTiO₃, which is about 3% of a permittivity of 100, and 30% of one of 1,000. Equivalent axes can differ by as much. Four cases were repeated whole on finer meshes, which moved their gaps by under 1%.", "In the first 63 repeats in Quantum ESPRESSO, with other potentials, PBEsol's 1/ε differed by a median 3%. Soft crystals differed more: KTaO₃'s permittivity was about 330 here and 2,500 there, and BaO's 109 and 75.", "A doped cell is one arrangement, and not an average over them. So the arrangement, and the cell's shape, can decide the sign of a change, and of a trend with the share.", "The learned potential slightly favours polar forms. Of the first 135 cells that were searched again from another seed, two ended lower, by 1 and 4 meV per formula unit. "], "static_permittivity_along_a_b_c": {"r²SCAN+rVV10": [21.4, 20.1, 21.1], "PBEsol": [22.7, 21.5, 23.2], "LDA": [20.8, 19.5, 20.0]}, "mean_static_permittivity": {"r²SCAN+rVV10": 20.9, "PBEsol": 22.4, "LDA": 20.1}, "optical_permittivity_along_a_b_c": {"PBEsol on the r²SCAN+rVV10 structure": [5.04, 4.85, 4.79], "PBEsol": [5.04, 4.84, 4.78], "LDA": [5.07, 4.87, 4.79]}, "along c (the most polarisable axis in PBEsol)": {"static_permittivity's_numerical_range": {"r²SCAN+rVV10": [20.8, 21.5], "PBEsol": [22.7, 23.7], "LDA": [19.7, 20.3]}, "permittivity_between_fields_of_±1_MV_per_cm": {"r²SCAN+rVV10": 21.2, "PBEsol": 23.2, "LDA": 20.0}, "polarisation_gained_in_each_field_uC_per_cm2": {"r²SCAN+rVV10": [1.79, 1.79], "PBEsol": [1.97, 1.97], "LDA": [1.68, 1.68]}, "energy_stored_in_each_field_J_per_cm3": {"r²SCAN+rVV10": [0.89, 0.89], "PBEsol": [0.98, 0.98], "LDA": [0.84, 0.84]}}, "soft_mode_along_a_b_c_per_cm": {"r²SCAN+rVV10": [312, 200, 203], "PBEsol": [300, 192, 170], "LDA": [313, 197, 210]}, "its_share_of_the_ions'_permittivity": {"r²SCAN+rVV10": [0.24, 0.15, 0.14], "PBEsol": [0.3, 0.16, 0.12], "LDA": [0.17, 0.11, 0.11]}, "the_cell's_lowest_and_highest_optical_vibration_per_cm": {"PBEsol": [74, 1151]}, "gap_eV": {"r²SCAN+rVV10": 2.91, "PBEsol": 2.54, "LDA": 2.57, "HSE06": 4.13, "dielectric-dependent hybrid": 4.45}, "dielectric-dependent_hybrid's_share_of_exact_exchange": 0.204, "a_b_c_A": {"r²SCAN+rVV10": [4.549, 4.533, 3.366], "PBEsol": [4.555, 4.549, 3.377], "LDA": [4.521, 4.507, 3.342]}, "angles_deg": {"r²SCAN+rVV10": [90.0, 76.1, 90.0], "PBEsol": [90.0, 76.1, 90.0], "LDA": [90.0, 75.9, 90.0]}, "volume_per_formula_unit_A3": {"r²SCAN+rVV10": 33.69, "PBEsol": 33.96, "LDA": 33.03}, "mean_polar_shift_of_Ti_along_a_b_c_A": {"r²SCAN+rVV10": [0.0, 0.288, 0.0], "PBEsol": [0.0, 0.29, 0.0], "LDA": [0.0, 0.287, 0.0]}, "what_explains_them_in_r²SCAN+rVV10": {"by_element": {"P": {"mean_bond_A": 1.534, "shortest_bond_A": 1.515, "coordination": 4.0, "largest_shift_A": 0.93, "mean_PBEsol_born_charge_along_a_b_c_e": [4.88, 4.74, 4.66]}, "Ti": {"mean_bond_A": 1.895, "shortest_bond_A": 1.743, "coordination": 4.9, "largest_shift_A": 1.85, "mean_PBEsol_born_charge_along_a_b_c_e": [5.96, 5.6, 5.57]}, "O": {"largest_shift_A": 1.58, "mean_PBEsol_born_charge_along_a_b_c_e": [-2.55, -2.42, -2.4]}}, "framework's_bonds": {"ideal": 66, "lost": 16, "new": 7}, "valence_edge": {"over_the_mean_potential_at_the_oxygen_cores_eV": 122.66, "elements'_shares": {"O": 0.96}}, "conduction_edge": {"over_the_mean_potential_at_the_oxygen_cores_eV": 125.57, "elements'_shares": {"Ti": 0.9, "O": 0.1}}}, "changes": {"from": "rutile TiO₂, stress-free", "1000 over the mean static permittivity": {"r²SCAN+rVV10": 44.8, "PBEsol": 42.5, "LDA": 45.7, "methods_agree_on_the_sign": "yes"}, "the permittivity between fields of ±1 MV/cm along the most polarisable axis": {"r²SCAN+rVV10": -282.8, "PBEsol": -391.8, "LDA": -252.0, "methods_agree_on_the_sign": "yes"}, "the gap, in eV": {"r²SCAN+rVV10": 0.7, "PBEsol": 0.67, "LDA": 0.73, "HSE06": 0.73, "dielectric-dependent hybrid": 1.45, "methods_agree_on_the_sign": "yes"}}, "r²SCAN+rVV10_structure": {"cell_A": [[4.51, 4.534, 0.587], [4.51, -4.533, 0.594], [-1.133, -0.008, -10.033]], "fractional_positions": {"P": "0.9898 0.5102 0.8381; 0.4768 0.0232 0.8381; 0.0289 0.0345 0.0997; 0.4655 0.4711 0.5765", "Ti": "0.0778 0.4222 0.3381; 0.9548 0.9740 0.7518; 0.5342 0.9487 0.5146; 0.9664 0.9293 0.4008; 0.5513 0.9658 0.1616; 0.5707 0.5336 0.2754; 0.5260 0.5452 0.9244", "O": "0.9547 0.2806 0.7637; 0.9604 0.9961 0.9459; 0.2295 0.4717 0.5236; 0.9529 0.1980 0.3923; 0.8683 0.9420 0.5632; 0.3020 0.5471 0.2839; 0.2527 0.9507 0.1387; 0.8782 0.9189 0.1700; 0.2194 0.5453 0.9125; 0.5188 0.2484 0.9128; 0.2516 0.9812 0.7634; 0.6177 0.9711 0.7277; 0.5493 0.2473 0.5375; 0.2544 0.9168 0.4671; 0.6037 0.8963 0.3381; 0.5832 0.2456 0.2091; 0.5289 0.8823 0.9485; 0.0283 0.2705 0.1525; 0.5039 0.5396 0.7303; 0.5811 0.6218 0.5062; 0.5580 0.6317 0.1130; 0.9486 0.6701 0.7389; 0.8822 0.6178 0.3381; 0.8299 0.5514 0.9373"}}, "notes_on_the_results": {"doubts": ["The rutile cell is partly rebuilt, since its framework has 7 bonds that the ideal phase lacks."]}, "run_times": ["a search with the learned potential PET-MAD, 3 runs (35 atoms): 486 to 570 s each on 16 vCPUs (AMD EPYC, Intel Xeon).", "a search with the learned potential PET-MAD, 3 runs (35 atoms): 420 to 1,101 s each on 32 vCPUs (AMD EPYC, Intel Xeon).", "PBEsol relaxation in VASP, 11 runs (35 atoms): 142 to 749 s each on 32 vCPUs (AMD EPYC, Intel Xeon).", "PBEsol forces on displaced atoms in VASP, 22 runs (35 atoms): 1,084 to 2,250 s each on 32 vCPUs (AMD EPYC).", "r²SCAN+rVV10 relaxation in VASP, 8 runs (35 atoms): 497 to 1,228 s each on 32 vCPUs (AMD EPYC, Intel Xeon).", "PBEsol permittivity and Born charges by perturbation theory in VASP, 3 runs (35 atoms): 875 to 1,448 s each on 32 vCPUs (AMD EPYC, Intel Xeon).", "r²SCAN+rVV10 forces on displaced atoms in VASP, 18 runs (35 atoms): 453 to 2,488 s each on 32 vCPUs (AMD EPYC, Intel Xeon).", "LDA relaxation in VASP, 5 runs (35 atoms): 326 to 800 s each on 32 vCPUs (AMD EPYC, Intel Xeon).", "LDA forces on displaced atoms in VASP, 10 runs (35 atoms): 134 to 1,721 s each on 32 vCPUs (AMD EPYC, Intel Xeon).", "r²SCAN+rVV10 relaxation under constant forces in VASP, 2 runs (35 atoms): 672 to 1,308 s each on 32 vCPUs (AMD EPYC).", "r²SCAN+rVV10 levels on a fine mesh in VASP (35 atoms): 459 s on 32 vCPUs (Intel Xeon).", "PBEsol relaxation under constant forces in VASP (35 atoms): 259 s on 32 vCPUs (AMD EPYC).", "PBEsol levels on a fine mesh in VASP, 5 runs (35 atoms): 241 to 545 s each on 32 vCPUs (AMD EPYC, Intel Xeon).", "LDA permittivity and Born charges by perturbation theory in VASP (35 atoms): 1,349 s on 32 vCPUs (AMD EPYC).", "LDA relaxation under constant forces in VASP (35 atoms): 116 s on 32 vCPUs (AMD EPYC).", "LDA levels on a fine mesh in VASP (35 atoms): 511 s on 32 vCPUs (AMD EPYC).", "HSE06 single point in VASP, 4 runs (35 atoms): 639 to 1,783 s each on 32 vCPUs (AMD EPYC, Intel Xeon).", "dielectric-dependent hybrid single point in VASP (35 atoms): 986 s on 32 vCPUs (Intel Xeon).", "a relaxation with the learned potential PET-MAD (35 atoms): 77 s on 8 vCPUs (Intel Xeon)."]}